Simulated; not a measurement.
{"formula": "Be(H2PO2)2", "space_group": "P4_12_12", "property": "point defect", "of": {"defect": "N on O's site", "site": ["O", "8b", 0.0617, 0.7113, 0.9715]}, "method": {"name": "r²SCAN+rVV10 supercell at one k-point, searched from several starting structures in PBEsol, corrected for its size, and set against HSE06's band edges", "program": "VASP 6.6.1, with our DFT code for the band edges and the permittivity, and pydefect 0.10.1 for the correction", "known_error": "Twenty-four acceptors' levels were 0.26 eV from measured ones on average, and mostly too deep; formation energies were 0.5 eV off for Schottky and Frenkel pairs, nearly all in halides, and a like calculation of neutral oxygen vacancies was 0.8 eV off."}, "notes": ["Charges from +3 to −1 were calculated, in a supercell of 176 atoms whose images lie 10.0 Å apart. There, at one mean-value k-point, away from Γ, VASP relaxed 18 defect structures with PBEsol, and then, with r²SCAN+rVV10, the best at each charge that the defect held. A relaxation stops, often at its first step in the second functional, once it is predicted to gain under 4 meV more in the first or 8 meV in the second, and that gain is counted. One that runs out of steps may have up to 50 meV left. The size correction (after Kumagai and Oba) uses a static permittivity of 3.9 to 4.2 by axis. Of two sites it is on the one that is lowest at a charge of −1, by 0.03 eV in PBEsol. Its other charges were started only there, and on another site its levels may differ.", "Only the nearest neighbours are listed, so longer bonds may be left out.", "The remaining notes are on the crystal's structure and ground state.", "The gap in r²SCAN+rVV10 is typically 20 to 30% too narrow, by our tests."], "caution": "Some of these results are doubtful; see the notes after them.", "values": {"stable_charges": null, "transition_levels": null, "formation_energy_with_fermi_level_at_valence_band_top_eV": null, "formation_energy_with_fermi_level_in_mid_gap_eV": null}, "structure": {"cell": {"a": 4.998, "c": 19.024}, "sites": [["Be", "4a", 0.01, 0.01, 0], ["H", "8b", 0.0075, 0.1623, 0.1851], ["H", "8b", 0.018, 0.4378, 0.3543], ["P", "8b", 0.0036, 0.4411, 0.1752], ["O", "8b", 0.0565, 0.2197, 0.9362], ["O", "8b", 0.0617, 0.7113, 0.9715]], "relaxed_in": "r²SCAN+rVV10", "starting_structure": "a measured one from the Crystallography Open Database"}, "ground_state": {"method": "r²SCAN+rVV10", "program": "our DFT code", "energy_above_hull_meV_per_atom": 32, "magnetic_order": "none"}, "notes_on_the_results": {"notes": ["The band edges are HSE06's, by our DFT code, 7.5 eV apart. Aligned by the mean electrostatic potential, HSE06's valence-band top lies 0.71 eV below r²SCAN+rVV10's, and its conduction-band bottom 0.39 eV above r²SCAN+rVV10's, whose gap is 6.42 eV with the supercell's settings. Unless it is said below, a deep level stays put while those edges move, so its depth changes by that edge's shift.", "The defect's levels aren't settled, since at a charge of +3 a run didn't finish or didn't settle, and at a charge of +1 the whole cell rearranged.", "The study goes on without counting those runs of the defect, so none of the numbers below is settled. That leaves no calculated state at a charge of +3, though one there may be stable. It may lie far lower, so any formation energy below may be far too high, and any charge beyond those that were calculated is a guess. As the Fermi level rises through the gap, the defect's charge goes from +2 to 0, then −1. (+2/0) lies 0.52 eV above the valence-band top and 6.99 eV below the conduction-band bottom. It takes more than one electron at once (negative U), and there the charge +1 lies 0.94 eV higher. (0/−1) lies 4.24 eV above the valence-band top and 3.28 eV below the conduction-band bottom.", "At a charge of −1, it has 1 P at 1.53 Å and 1 Be at 1.60 Å, where O had 1 P at 1.51 Å and 1 Be at 1.61 Å, and lies 0.5 Å off the site. At a charge of 0, with one unpaired electron and 65% of the atoms' spin on one P and one O, it has 1 H at 1.02 Å, 1 P at 1.60 Å and 1 Be at 1.69 Å, where O had 1 P at 1.51 Å and 1 Be at 1.61 Å, and lies 0.6 Å off the site, and one H atom has moved 1.3 Å towards the defect's site. At a charge of +2, with one unpaired electron and 95% of the atoms' spin on one O and one N, it has 1 O at 1.35 Å, 1 P at 1.65 Å and 1 Be at 1.81 Å, where O had 1 P at 1.51 Å and 1 Be at 1.61 Å, and lies 0.6 Å off the site, and 2 O atoms have moved 1.2 to 1.4 Å towards the defect's site.", "Formation energy, not settled: 3.41 eV with the Fermi level in mid-gap (2.37 eV at the valence-band top and 0.13 eV at the conduction-band bottom), with chemical potentials, counted from the elements at 0 K, of −2.37 eV for N and −3.26 eV for O, in equilibrium with solid PH₃ from our own calculations, solid BeP₂O₆ from the Materials Project, solid Be₃(PO₄)₂·2H₂O from the Materials Project, solid P₁₅H (structure by analogy) and solid NH₄(H₃PO₄)(H₂PO₄) from the Materials Project. By these energies the crystal can't form from H₂ and O₂ at 1000 K and 1 bar (−0.71 eV for H and −1.10 eV for O), so, of the growths that its competing phases allow, the one that needs the least of those gases is taken, whether or not it is the best. These energies put the crystal 32 meV per atom above its competing phases of other formulas, so it is taken as level with them, which narrows the chemical potentials' range or fixes them.", "At a charge of −1 the defect can capture a hole from the valence-band top, which frees 4.24 eV. Its luminescence isn't settled, since its levels aren't, so these numbers are only for information. The atoms then move, by 4.7 amu^½ Å in mass-weighted distance, and give 1.68 eV to phonons, so the emission peaks at 2.56 eV. Of that relaxation, 0.19 eV is the correction for the cell's size, mostly for the ions' polarisation beyond it. The motion and its forces are only those within the cell. By the forces that set off that motion, the phonons' mean energy is 71 meV, and so the Huang–Rhys factor is 24. That makes the band 0.81 eV wide at half its height in the cold, and 0.86 eV at 300 K. The two states' parabolas cross 0.98 eV up, which is the classical barrier to capture without light. Any error in HSE06's gap passes into these energies.", "At a charge of +3 and +1 at least one starting structure didn't settle, or rearranged the whole cell, and is left out.", "These further numbers aren't settled. Another state at a charge of +1 isn't counted, since the whole cell rearranged. If it is counted, then by r²SCAN+rVV10's own states, at +2, +1, 0 and −1, (+1/−1) lies 3.26 eV below the conduction-band bottom. The formation energy in mid-gap is then 2.89 eV, under the conditions of growth that favour the defect most.", "The remaining notes are on the crystal's structure and ground state.", "Its volume ends 6% smaller than in the measured structure from which it began. The calculation leaves out thermal and zero-point expansion."]}, "run_times": {"this_property": ["Our DFT code, r²SCAN single point (44 atoms, 32 k-points): 18 s on 4 vCPUs (AMD EPYC).", "Our DFT code, r²SCAN single point (44 atoms, 98 k-points): 16 s on 16 vCPUs (AMD EPYC).", "Our DFT code, r²SCAN single point with band energies (44 atoms, 32 k-points, bands at 26 k-points): 21 s on 16 vCPUs (AMD EPYC).", "Our DFT code, r²SCAN single point with band energies (44 atoms, 32 k-points, bands at 3 k-points): 21 s on 4 vCPUs (AMD EPYC).", "Our DFT code, HSE06 single point (44 atoms, 16 k-points): 65 s on 16 vCPUs (Intel Xeon).", "Our DFT code, r²SCAN single point with band energies (44 atoms, 36 k-points, bands at 4 k-points): 23 s on 4 vCPUs (Intel Xeon).", "Our DFT code, r²SCAN DFPT Γ-point phonons, permittivity and Born charges with their ground state (44 atoms, 32 k-points, further k-points of its own for the field's response): 2.6 min on 16 vCPUs (Intel Xeon).", "pydefect, finite-size charge corrections, 17 runs: 2 to 5 s each on 4 vCPUs, summing to 53 s.", "Its runs, timed or not, include those on the perfect crystal, and any on an element, but not those behind its hull of competing phases."]}}